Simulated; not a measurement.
{"formula": "CaLa3Zn3", "space_group": "Cmmm", "property": "plasma frequency and Fermi velocity", "method": {"name": "r²SCAN", "program": "The DFT code and BoltzTraP2 26.3.1", "known_error": "In our tests on 28 metals, its plasma frequencies missed the measured ones by 13% in the median and were mostly too high, most of all in the magnets Fe and FeSn, at 1.7 and 2.6 times the measured."}, "notes": ["BoltzTraP2 interpolated the bands from 1629 irreducible k-points. The sums over the Fermi surface are at 300 K, without spin–orbit coupling. The plasma frequency is Drude's, unscreened. All electrons are taken to have one mean free path λ, which isn't calculated. Correlations that make electrons heavier are left out."], "values": {"plasma_frequency_eV": 2.14, "rms_fermi_velocity_1e5_m_per_s": 2.62, "resistivity_times_mean_free_path_1e-16_ohm_m2": 30.5, "lowest_plasma_frequency_eV": 1.73, "highest_plasma_frequency_eV": 2.55, "resistivity_times_mean_free_path_along_best_axis_1e-16_ohm_m2": 22.5, "resistivity_times_mean_free_path_along_worst_axis_1e-16_ohm_m2": 44.3}, "structure": {"cell": {"a": 10.386, "b": 10.605, "c": 7.146}, "sites": [["Ca", "4g", 0.2965, 0, 0], ["La", "4h", 0.2601, 0, 0.5], ["La", "4i", 0, 0.2063, 0], ["La", "4j", 0, 0.2911, 0.5], ["Zn", "4k", 0, 0, 0.3072], ["Zn", "8m", 0.25, 0.25, 0.2458]], "relaxed_in": "r²SCAN", "starting_structure": "a calculated one from the Alexandria database"}, "ground_state": {"method": "r²SCAN", "program": "dft", "energy_above_hull_meV_per_atom": 63, "magnetic_order": "none"}, "notes_on_the_results": {"notes": ["The plasma frequency is 2.55 eV along a, 2.05 along c and 1.73 along b, with a root mean square of 2.14. On their own k-mesh, these sums have 0.72 states per eV and atom at the Fermi level.", "The resistivity times λ is 22.5 × 10⁻¹⁶ Ω m² along a, 31.9 along c and 44.3 along b, with a harmonic mean of 30.5."]}, "run_times": {"this_property": ["r²SCAN single point with band energies, 9 runs (14 atoms, 128 k-points): from 15 s (bands at 45 k-points) to 2.0 min (bands at 1,629 k-points) on 16 vCPUs (AMD EPYC), summing to 6.7 min.", "BoltzTraP2, band interpolation and Boltzmann transport, 5 runs (14 atoms): from 2 s (10 bands, 45 irreducible k-points) to 15 s (12 bands, 1,629 irreducible k-points) on 4 vCPUs (AMD EPYC), summing to 28 s.", "Together these used 1.8 vCPU-hours."]}}